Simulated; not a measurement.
{"formula": "V2Pd9Au", "space_group": "P4/mmm", "property": "orbital make-up of the electronic states", "method": {"name": "r²SCAN, with Löwdin's projections of the states", "program": "our DFT code", "known_error": "In our tests on 61 crystals, our DFT code and VASP agreed within 0.05 eV on a centre and 1 point on a share nine times in ten, but another choice of orbitals often changes a share by 10 to 60% of itself, and typically moves a centre by 0.1 eV, or by 0.3 for an early metal's d and 0.7 for a metal's p."}, "notes": ["Our DFT code projects the states on free atoms' orbitals, made orthogonal by Löwdin's method, and our own script averages over energy, so counts and shares are approximate.", "A shell's centre is the mean energy of the middle 80% of its filled states, over all its element's atoms, and its marks are the means around their 10% and 90% points. Its count includes its share of the bonds, so a formally empty shell has one too.", "Energies are from the Fermi level, and states are counted down to −12 eV, or −17 for V 3d. A shell may have gaps between its marks, so its centre is a mean and needn't be a level. Weight in a distant band can pull a mark far out, and the centre too.", "Densities of states are of both spins, and are converged to about 5%, except beside narrow peaks and in dips. Those at the Fermi level are averaged over about 0.1 eV, so beside a steep edge they take in its tail.", "The rest of the states lies in shells that aren't named, such as most elements' outer s, or in no orbital, as between the atoms. Most metals' empty p shells aren't projected on, so their neighbours' counts and shares take in part of that weight.", "These states are calculated without spin–orbit coupling, which would split Au 5d.", "The remaining notes are on the crystal's structure and ground state.", "r²SCAN can give a metal moments that are too large, or that the real one lacks, and can choose the wrong order."], "values": {"filled_shells": {"V 3d": {"electrons_per_atom": 3.6, "centre_eV": -2.03, "lower_mark_eV": -4.7, "upper_mark_eV": -0.2}, "Pd 4d": {"electrons_per_atom": 9.3, "centre_eV": -2.87, "lower_mark_eV": -4.9, "upper_mark_eV": -0.8}, "Au 5d": {"electrons_per_atom": 9.7, "centre_eV": -4.08, "lower_mark_eV": -5.5, "upper_mark_eV": -1.4}}, "states_at_the_fermi_level_per_eV_per_atom": 0.89, "mean_states_per_eV_per_atom_in_ranges_from_the_fermi_level": {"−1.5 to 0 eV": 1.28, "−0.3 to 0 eV": 1.15, "0 to 0.3 eV": 0.68, "0 to 1.5 eV": 0.64}, "shares_at_the_fermi_level_percent": {"Pd 4d": 58, "V 3d": 31, "Au 5d": 3, "the rest": 9}, "states_at_the_fermi_level_per_eV_per_atom_of_its_element": {"V 3d": 1.65, "Pd 4d": 0.69, "Au 5d": 0.27}}, "structure": {"cell": {"a": 3.886, "c": 11.806}, "sites": [["V", "2g", 0, 0, 0.33], ["Pd", "1c", 0.5, 0.5, 0], ["Pd", "2e", 0, 0.5, 0.5], ["Pd", "2h", 0.5, 0.5, 0.3392], ["Pd", "4i", 0, 0.5, 0.1776], ["Au", "1a", 0, 0, 0]], "relaxed_in": "r²SCAN", "starting_structure": "a calculated one from the Alexandria database"}, "ground_state": {"method": "r²SCAN", "program": "our DFT code", "energy_above_hull_meV_per_atom": 0, "magnetic_order": "antiferromagnetic"}, "notes_on_the_results": {"notes": ["Within 1.5 eV of the Fermi level the density of states, per eV and atom and averaged over about 0.1 eV, is highest (1.77) at the lower end of that range. Within 1.5 eV of the Fermi level it is lowest (0.49) at +0.75 eV."]}, "run_times": {"this_property": ["Our DFT code, r²SCAN single point with density of states (24 atoms, 147 k-points, 864-point k-mesh for the density of states, spin-polarised): 2.6 min on 16 vCPUs (AMD EPYC)."]}}